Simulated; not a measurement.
{"formula": "CoAs3", "space_group": "Im-3", "property": "the gap in a hybrid made for molecules, with unscreened exchange at long range", "method": {"name": "a long-range corrected hybrid, starting from the crystal as relaxed in r²SCAN", "program": "dft", "settings": {"hybrid": "LC-wPBE"}, "run_in": "LC-ωPBE", "as_run": ["The DFT code calculated the crystal as relaxed in r²SCAN, with no atom moved, in LC-ωPBE, which has no exact exchange at short range and 100% at long range, on PBE."], "in_general": "CAM-B3LYP (Yanai et al., 2004) and LC-ωPBE (Vydrov and Scuseria, 2006) lack a crystal's screening. Spin–orbit coupling and zero-point motion are left out. Allowing for those, in our tests CAM-B3LYP's gaps were 1 to 3 eV too wide in semiconductors and main-group oxides, and LC-ωPBE's 4 to 5, reaching 5 and 7 with partly filled d shells. CAM-B3LYP was within about 1 eV in alkali halides and alkaline-earth fluorides. The DFT code gives the levels and the moments. Our own scripts find the band edges, taking levels between the k-mesh's points from a like hybrid of shorter range.", "caveats": ["If this gap lies between the filled and the empty d levels of Co, a hybrid may overstate it, since in pyrite HSE06 sets such levels over 1 eV farther apart than GW does (Zhang and Jiang, 2021, Front. Chem. 9, 747972)."]}, "notes": ["The DFT code calculated the crystal as relaxed in r²SCAN, with no atom moved, in LC-ωPBE, which has no exact exchange at short range and 100% at long range, on PBE."], "values": {"band_gap_by_LC-ωPBE_in_eV": 4.45}, "structure": {"cell": {"a": 8.201}, "sites": [["Co", "8c", 0.25, 0.25, 0.25], ["As", "24g", 0, 0.1507, 0.3418]], "relaxed_in": "r²SCAN", "starting_structure": "a measured one from the Crystallography Open Database"}, "notes_on_the_results": {"notes": ["Band gap (LC-ωPBE): 4.45 eV, indirect, from Γ to P. The least direct gap is 4.58 eV, at Γ. If this gap lies between the filled and the empty d levels of Co, a hybrid may overstate it, since in pyrite HSE06 sets such levels over 1 eV farther apart than GW does (Zhang and Jiang, 2021, Front. Chem. 9, 747972). r²SCAN's own gap is 0.18 eV, and direct."]}, "run_times": {"this_calculation": ["LC-ωPBE single point (16 atoms, 4×4×4 k-mesh): 88 s on 16 vCPUs (Intel Xeon).", "The DFT code, double-range-separated hybrid single point with band energies (16 atoms, 4×4×4 k-mesh, bands at 1 k-point): 52 s on 16 vCPUs (AMD EPYC).", "Together these used 37 vCPU-minutes."]}}